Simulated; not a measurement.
{"formula": "AgZn(SO4)2", "space_group": "C2/m", "property": "altermagnetism and spin splitting", "method": {"name": "r²SCAN", "program": "dft", "known_error": "Its classing of a given order agreed with a second analysis for all 137 antiferromagnets in our tests, so it is as sure as the calculated order and structure."}, "notes": ["These values belong to the calculated collinear order, which may well not be the real one, and another order would have others.", "In the calculated order, spins are opposed in half of the Ag–Ag pairs at 4.82 Å and in all at 5.30 Å. The real crystal's pattern can be another.", "The remaining notes are on the crystal's structure and ground state.", "r²SCAN can choose the wrong magnetic order, or give one to a crystal that really has none."], "caution": "The crystal's structure or ground state is in some doubt; see the notes after the results.", "structure": {"cell": {"a": 8.066, "b": 5.295, "c": 6.884, "beta": 92.79}, "sites": [["Ag", "2a", 0, 0, 0], ["Zn", "2c", 0, 0, 0.5], ["S", "4i", 0.3478, 0, 0.2678], ["O", "4i", 0.2392, 0, 0.4307], ["O", "4i", 0.2575, 0, 0.075], ["O", "8j", 0.0443, 0.2711, 0.7226]], "relaxed_in": "r²SCAN", "starting_structure": "a calculated one, made by putting other elements into a structure from the Materials Project or the Crystallography Open Database and relaxing it with the learned potential PET-OMat"}, "values": {"is_altermagnet": false, "largest_spin_moment_within_a_sphere_μB": 0.45}, "ground_state": {"method": "r²SCAN", "program": "dft", "energy_above_hull_meV_per_atom": 7, "magnetic_order": "antiferromagnetic"}, "notes_on_the_results": {"notes": ["It isn't an altermagnet, since a translation takes one spin's atoms to the other's, which makes the two spins' bands the same at every k-point. None of the orders that were searched is one.", "The remaining notes are on the crystal's structure and ground state.", "Without a U, the gap in r²SCAN of a compound with moments on an open d shell can be several times too narrow."]}}